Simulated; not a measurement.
{"formula": "Ag2CdSiTeSe3", "space_group": "Cm", "property": "band gap under pressure", "method": {"name": "r²SCAN+rVV10, from cells of slightly less and more volume with the shape and atoms relaxed, at 0 K", "program": "dft", "known_error": "In our tests of r²SCAN on nine mostly stiff crystals without moments, the gap's dE/d ln V was on average 1.0 eV from the measured one and its dE/dP 7 meV per GPa, though a soft crystal's error per GPa can be many times that."}, "notes": ["The slopes leave out spin–orbit coupling, which can change them.", "The remaining notes are on the crystal's structure and ground state.", "r²SCAN+rVV10 puts Cu's and Ag's filled d levels too high, so such a compound's gap is typically 0.6 to 1.1 eV too narrow, and can close."], "values": {"gap_slope_with_pressure_meV_per_GPa": 54.2, "gap_slope_with_log_volume_eV": -2.56, "least_direct_gap_slope_with_log_volume_eV": -2.44, "hydrostatic_bulk_modulus_GPa": 47.3}, "structure": {"cell": {"a": 8.453, "b": 8.272, "c": 7.328, "beta": 124.04}, "sites": [["Ag", "4b", 0, 0.2284, 0], ["Cd", "2a", 0.4725, 0, 0.4823], ["Si", "2a", 0.965, 0, 0.4795], ["Te", "2a", 0.3234, 0, 0.7419], ["Se", "2a", 0.8543, 0, 0.7006], ["Se", "4b", 0.3675, 0.2787, 0.2518]], "relaxed_in": "r²SCAN+rVV10", "starting_structure": "a calculated one from the Open Quantum Materials Database"}, "ground_state": {"method": "r²SCAN+rVV10", "program": "dft", "energy_above_hull_meV_per_atom": 62, "band_gap_eV": 0.67, "band_gap_with_spin_orbit_eV": 0.66, "magnetic_order": "none"}, "notes_on_the_results": {"notes": ["With 2% less and more volume (steps of 0.02 in ln V), and the shape and atoms relaxed, the pressure changes by +0.94 and −0.95 GPa, which is a bulk modulus of 47.3 GPa. Each 1% of volume changes a by 0.26%, b by 0.37% and c by 0.45%, and the angles too.", "The r²SCAN+rVV10 gap changes by +54 meV when squeezed and by −49 meV when stretched, so dE/d ln V is −2.56 eV and dE/dP is 54.2 meV per GPa.", "The least direct gap changes by +52 meV when squeezed and by −46 meV when stretched, so its dE/d ln V is −2.44 eV and its dE/dP is 51.6 meV per GPa."]}, "run_times": {"this_property": ["r²SCAN+rVV10 relaxation in a fixed cell, 9 runs (8 atoms, 180 k-points): from 22 s (4 steps) to 37 s (6 steps) on 16 vCPUs (AMD EPYC), summing to 4.3 min.", "r²SCAN+rVV10 single point with band energies, 3 runs (8 atoms, bands at 61 k-points): from 10 s to 12 s (both of those: 120 k-points) on 16 vCPUs (AMD EPYC), summing to 33 s.", "Together these used 78 vCPU-minutes."]}}